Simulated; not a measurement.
{"material": "amorphous SiO₂/largely crystalline HfO₂ with an oxide layer of 75% Lu and 25% Be", "family": "dipole layers between amorphous silica and largely crystalline hafnia", "design": {"dopant": "Lu", "codopant": "Be", "share": 25}, "added_cations_1e14_per_cm2": {"Be": 1.81, "Lu": 5.44}, "method": "Learned potentials made this structure. NEP89 quenched the two films, and PET-MAD relaxed them, and then, with every mass set to 25 u, melted the middle of the stack at 5000 K, held it at 3200 K for 4.5 ps, cooled it to 1400 K in 9 ps and then to 100 K, and relaxed it. r²SCAN at 500 eV (PAW, Γ point, dipole correction) then relaxed it for up to 12 steps, towards 0.12 eV/Å. Atoms tagged 0 stayed where the potentials put them, and those tagged 2 moved as one body. The undoped stacks' and crystalline oxides' values were calculated beforehand in the DFT code, with the same PAW files. A threshold shift is the vacuum step of a blank, which is the same stack with a layer of HfO₂, less this stack's.", "check_against_measurements": "This method missed its check: for six elements, differences between mean shifts were 0.32 V off, where 0.25 was allowed and predicting no change gives 0.44. That supports a large change's direction, and not its size. The other quantities are unchecked. No measured shift was compared for Be. No measured shift was compared for Lu.", "limits": "There is no silicon channel, gate metal or fixed charge, and the layer was put at the interface by hand. The potentials have no explicit long-range electrostatics. PET-MAD's energies favour large dipoles more than r²SCAN's do, so it probably exaggerates differences between layers. The slab's free faces can set its gap. The melt's height is fixed by an assumed volume for each oxide, which the added thickness mostly repeats.", "note": "This is one small glass. Its step scatters from glass to glass by 0.6 to 1.2 V, depending on the layer, so only the mean of many is a prediction. A state's shares are as the DFT code divides it among the atoms, and another division would give other shares.", "zero_of_the_shifts": "The blank only adds HfO₂ to HfO₂, which should shift nothing, yet its vacuum step lies 0.26 ± 0.05 V from that of the stack with no layer, for an unknown cause. So the zero of these shifts is unsure by about that much, and those from the blank were mostly more negative than the measured ones. This layer's mean shift is negative from the blank and positive from the stack with no layer, so the calculation doesn't show which way it moves a threshold.", "threshold_shift_of_all_cells_V": {"mean": -0.246, "standard_error": 0.077, "cells": 128, "mean_from_the_stack_with_no_layer": 0.019}, "r2SCAN": {"vacuum_step_hafnia_less_silica_eV": -0.28, "slab_gap_eV": 3.666, "highest_filled_state_shares": {"O": 0.96, "Si": 0.0, "Hf": 0.04, "Lu": 0.0, "Be": 0.0}, "lowest_empty_state_shares": {"O": 0.49, "Si": 0.02, "Hf": 0.38, "Lu": 0.1, "Be": 0.01}, "threshold_shift_V": -1.29, "largest_force_left_eV_per_angstrom": 0.095, "dopants": {"Be": {"effective_coordination_number": 3.98, "oxygen_bond_angstrom": 1.659, "share_of_its_oxygens_on_Si": 0.25, "share_of_its_oxygens_on_Hf": 0.75}, "Lu": {"effective_coordination_number": 5.04, "oxygen_bond_angstrom": 2.222, "share_of_its_oxygens_on_Si": 0.43, "share_of_its_oxygens_on_Hf": 0.75}}, "Si_O_Si_bridges": 41, "oxygens_on_one_Si": 14, "O_O_bonds": 0}, "structure_from_the_learned_potentials": {"cell_angstrom": [10.5, 10.5, 29.0], "elements": "O Si Si O O Si Si O O Si O O O O O O Si Si O O O O O Si O O O O O Si O O Si Si Si O O O O O Si O Si O O Si O Si O O O O O O Si Si Si O Si O Si O O O O O Si Si Si O O O O O O O Hf O O Hf Hf O Hf O Hf O O Hf O O O Hf O O Hf O Hf O O Hf O O O O Hf O O O Hf Hf O O O Hf O Hf O Hf O O O Hf O Hf O Hf O O O Hf O O Hf O O Hf O Hf O O O Hf O O O O O Lu O O Lu Lu O Be O O Be Lu Lu O O Lu O", "tags": "0111011010010010000011001111000001011000110100110100011000110100110110001221211212112121121222211112112222122112222121112112211212111221221121221111111111111111111", "positions_angstrom": [[3.617, 1.126, 7.629], [9.453, 1.556, 14.485], [5.394, 9.494, 12.327], [5.931, 0.466, 11.922], [2.63, 7.328, 5.802], [6.99, 7.03, 11.977], [2.917, 2.311, 11.836], [6.095, 4.151, 6.039], [8.386, 8.998, 17.074], [1.507, 3.139, 6.425], [9.418, 0.23, 6.256], [2.066, 8.389, 10.215], [2.141, 4.634, 6.186], [0.182, 6.115, 6.248], [5.948, 2.799, 10.406], [10.441, 2.784, 6.092], [6.279, 2.517, 6.229], [1.749, 6.162, 6.578], [7.219, 9.412, 7.107], [8.988, 1.961, 8.179], [1.319, 2.142, 12.24], [8.267, 2.699, 14.697], [2.459, 2.173, 5.528], [8.832, 9.543, 7.208], [7.233, 5.858, 13.075], [5.589, 6.488, 11.232], [10.487, 7.416, 11.179], [0.82, 9.879, 12.036], [9.32, 8.074, 6.812], [2.61, 7.685, 8.898], [4.846, 8.746, 6.569], [6.202, 2.205, 7.828], [6.778, 5.261, 7.029], [8.243, 7.918, 15.834], [9.443, 6.507, 7.184], [10.423, 1.144, 10.325], [2.956, 1.831, 10.244], [1.699, 2.822, 8.02], [9.465, 6.393, 8.815], [7.808, 2.2, 5.777], [1.227, 8.349, 11.591], [8.028, 7.11, 10.785], [3.26, 8.761, 6.345], [9.491, 5.001, 11.295], [5.09, 1.649, 5.513], [9.194, 1.832, 6.554], [3.477, 3.776, 12.238], [0.327, 0.915, 11.862], [9.324, 9.931, 8.707], [9.582, 1.165, 12.915], [3.969, 6.852, 9.211], [2.619, 8.9, 7.823], [6.53, 4.688, 8.529], [7.905, 1.128, 10.452], [6.73, 1.759, 11.376], [3.077, 2.262, 8.656], [6.088, 8.315, 7.475], [6.265, 6.781, 6.985], [9.447, 6.387, 10.462], [3.571, 1.259, 12.886], [3.602, 1.123, 5.998], [3.79, 7.761, 16.781], [8.343, 5.433, 6.685], [1.749, 6.509, 8.185], [4.518, 8.837, 11.118], [6.708, 8.53, 12.471], [5.746, 3.326, 8.906], [9.127, 0.91, 9.406], [5.015, 7.62, 10.172], [5.972, 8.356, 9.108], [3.092, 10.142, 5.495], [4.138, 3.494, 8.756], [6.063, 8.247, 17.722], [0.327, 7.885, 21.481], [0.376, 9.636, 23.436], [9.498, 9.454, 19.403], [1.742, 9.634, 21.961], [6.931, 0.995, 17.579], [9.744, 7.764, 15.295], [6.99, 2.627, 21.98], [0.514, 7.987, 19.361], [5.579, 0.882, 21.491], [6.66, 10.231, 16.054], [5.977, 1.167, 14.804], [9.582, 4.378, 23.072], [0.959, 0.462, 17.668], [8.434, 9.632, 23.502], [7.734, 4.313, 19.248], [0.269, 2.163, 15.167], [8.102, 4.377, 21.693], [2.214, 9.696, 15.081], [6.99, 6.128, 21.979], [3.177, 9.632, 23.496], [8.436, 6.132, 23.501], [1.741, 2.633, 21.959], [5.728, 3.76, 14.845], [3.763, 0.584, 14.733], [2.148, 6.188, 15.328], [7.856, 6.424, 16.375], [6.994, 9.629, 21.975], [4.284, 10.013, 18.889], [3.276, 2.411, 15.661], [5.62, 2.628, 23.452], [5.575, 4.377, 21.493], [1.74, 6.134, 21.961], [2.856, 7.885, 21.677], [9.45, 6.937, 18.636], [8.105, 7.879, 21.688], [9.58, 7.88, 23.071], [4.867, 3.266, 16.729], [4.703, 10.133, 16.381], [5.576, 7.873, 21.493], [8.435, 2.627, 23.505], [9.582, 0.881, 23.07], [5.621, 6.126, 23.452], [9.963, 5.916, 16.713], [0.325, 4.383, 21.48], [5.84, 0.882, 19.331], [8.932, 0.358, 15.459], [9.136, 2.19, 18.93], [0.378, 2.634, 23.437], [10.347, 0.806, 19.486], [6.773, 2.64, 19.92], [4.324, 4.382, 23.074], [5.62, 9.63, 23.442], [3.05, 7.764, 14.51], [1.628, 9.738, 19.818], [2.859, 0.882, 21.675], [1.006, 7.785, 17.323], [4.324, 7.881, 23.074], [4.314, 2.057, 18.334], [7.148, 6.161, 19.701], [2.682, 0.776, 18.718], [2.855, 4.386, 21.677], [0.376, 6.132, 23.438], [7.732, 8.135, 18.944], [0.33, 0.887, 21.479], [4.325, 0.88, 23.072], [1.616, 2.06, 19.736], [6.921, 9.742, 19.863], [8.107, 0.88, 21.685], [2.52, 6.293, 17.527], [3.178, 2.633, 23.488], [3.178, 6.135, 23.493], [4.202, 5.074, 17.125], [1.931, 6.513, 19.474], [10.053, 4.905, 14.9], [8.45, 2.505, 16.983], [6.681, 3.741, 17.563], [4.509, 9.382, 13.685], [1.504, 3.947, 15.27], [5.12, 4.812, 13.067], [6.977, 2.802, 12.633], [6.642, 2.512, 14.235], [4.663, 6.522, 14.282], [6.922, 8.422, 15.071], [4.614, 9.004, 17.602], [5.631, 6.614, 16.233], [8.794, 4.444, 13.191], [9.072, 4.448, 17.752], [1.16, 4.806, 17.175], [0.334, 9.567, 16.139], [2.078, 7.716, 12.803]]}, "structure_after_r2SCAN": {"cell_angstrom": [10.5, 10.5, 29.0], "elements": "O Si Si O O Si Si O O Si O O O O O O Si Si O O O O O Si O O O O O Si O O Si Si Si O O O O O Si O Si O O Si O Si O O O O O O Si Si Si O Si O Si O O O O O Si Si Si O O O O O O O Hf O O Hf Hf O Hf O Hf O O Hf O O O Hf O O Hf O Hf O O Hf O O O O Hf O O O Hf Hf O O O Hf O Hf O Hf O O O Hf O Hf O Hf O O O Hf O O Hf O O Hf O Hf O O O Hf O O O O O Lu O O Lu Lu O Be O O Be Lu Lu O O Lu O", "tags": "0111011010010010000011001111000001011000110100110100011000110100110110001221211212112121121222211112112222122112222121112112211212111221221121221111111111111111111", "positions_angstrom": [[3.617, 1.126, 7.629], [9.501, 1.369, 14.312], [5.495, 9.428, 12.232], [5.991, 0.419, 11.844], [2.63, 7.328, 5.802], [7.069, 6.946, 11.907], [2.953, 2.119, 11.843], [6.095, 4.151, 6.039], [8.62, 8.596, 16.787], [1.507, 3.139, 6.425], [9.418, 0.23, 6.256], [2.044, 8.394, 10.191], [2.141, 4.634, 6.186], [0.182, 6.115, 6.248], [5.95, 2.799, 10.409], [10.441, 2.784, 6.092], [6.279, 2.517, 6.229], [1.749, 6.162, 6.578], [7.219, 9.412, 7.107], [8.988, 1.961, 8.179], [1.354, 2.002, 12.245], [8.373, 2.546, 14.594], [2.459, 2.173, 5.528], [8.832, 9.543, 7.208], [7.355, 5.749, 12.957], [5.662, 6.418, 11.149], [10.574, 7.247, 11.211], [0.796, 9.763, 12.034], [9.32, 8.074, 6.812], [2.61, 7.685, 8.898], [4.846, 8.746, 6.569], [6.202, 2.205, 7.828], [6.778, 5.261, 7.029], [8.437, 7.565, 15.508], [9.443, 6.507, 7.184], [10.52, 1.088, 10.245], [2.983, 1.782, 10.223], [1.699, 2.822, 8.02], [9.465, 6.393, 8.815], [7.808, 2.2, 5.777], [1.271, 8.245, 11.596], [8.12, 7.01, 10.737], [3.26, 8.761, 6.345], [9.564, 4.836, 11.156], [5.09, 1.649, 5.513], [9.194, 1.832, 6.554], [3.479, 3.559, 12.372], [0.361, 0.799, 11.785], [9.324, 9.931, 8.707], [9.55, 1.089, 12.724], [3.969, 6.852, 9.211], [2.619, 8.9, 7.823], [6.53, 4.688, 8.529], [7.967, 1.166, 10.424], [6.766, 1.729, 11.333], [3.077, 2.262, 8.656], [6.088, 8.315, 7.475], [6.265, 6.781, 6.985], [9.524, 6.277, 10.439], [3.588, 0.968, 12.776], [3.602, 1.123, 5.998], [3.986, 7.383, 16.519], [8.343, 5.433, 6.685], [1.749, 6.509, 8.185], [4.519, 8.78, 11.107], [6.822, 8.491, 12.265], [5.746, 3.326, 8.906], [9.175, 0.907, 9.387], [5.041, 7.581, 10.16], [5.972, 8.356, 9.108], [3.092, 10.142, 5.495], [4.138, 3.494, 8.756], [6.272, 7.818, 17.425], [0.584, 7.41, 21.202], [0.633, 9.161, 23.157], [9.708, 9.016, 19.136], [1.999, 9.159, 21.682], [7.231, 0.453, 17.431], [9.926, 7.456, 14.931], [7.247, 2.152, 21.701], [0.724, 7.558, 19.092], [5.836, 0.407, 21.212], [6.815, 9.91, 15.809], [6.038, 1.177, 14.915], [9.839, 3.903, 22.793], [1.071, 0.083, 17.418], [8.691, 9.157, 23.222], [7.969, 3.836, 19.017], [0.341, 1.867, 15.022], [8.359, 3.902, 21.414], [2.375, 9.425, 14.99], [7.247, 5.653, 21.7], [3.434, 9.157, 23.217], [8.693, 5.656, 23.222], [1.998, 2.158, 21.68], [5.871, 3.772, 14.745], [3.835, 0.323, 14.662], [2.455, 5.788, 15.034], [8.06, 6.057, 16.024], [7.251, 9.154, 21.696], [4.472, 9.547, 18.67], [3.376, 2.143, 15.518], [5.877, 2.152, 23.173], [5.832, 3.902, 21.214], [1.997, 5.659, 21.682], [3.113, 7.409, 21.398], [9.665, 6.517, 18.334], [8.362, 7.404, 21.409], [9.837, 7.405, 22.792], [5.074, 2.873, 16.553], [4.861, 9.805, 16.218], [5.833, 7.398, 21.214], [8.692, 2.152, 23.226], [9.84, 0.406, 22.791], [5.878, 5.651, 23.173], [10.142, 5.512, 16.49], [0.582, 3.908, 21.201], [6.041, 0.407, 19.099], [8.951, 0.128, 15.216], [9.393, 1.845, 18.794], [0.635, 2.158, 23.158], [10.555, 0.367, 19.25], [6.995, 2.156, 19.657], [4.58, 3.906, 22.794], [5.877, 9.155, 23.163], [3.251, 7.478, 14.416], [1.838, 9.288, 19.514], [3.116, 0.407, 21.396], [1.204, 7.379, 17.027], [4.581, 7.405, 22.794], [4.535, 1.599, 18.09], [7.409, 5.701, 19.426], [2.885, 0.32, 18.398], [3.112, 3.911, 21.398], [0.633, 5.656, 23.159], [7.932, 7.698, 18.647], [0.587, 0.412, 21.2], [4.582, 0.405, 22.793], [1.881, 1.589, 19.463], [7.129, 9.257, 19.602], [8.364, 0.405, 21.406], [2.736, 5.869, 17.274], [3.435, 2.158, 23.209], [3.435, 5.66, 23.214], [4.438, 4.698, 16.996], [2.13, 6.071, 19.191], [10.291, 4.628, 14.6], [8.692, 2.008, 16.831], [6.9, 3.227, 17.339], [4.767, 9.255, 13.654], [1.718, 3.634, 14.885], [5.268, 4.613, 12.866], [6.985, 2.75, 12.599], [6.754, 2.463, 14.235], [4.872, 6.361, 14.004], [7.126, 8.142, 14.791], [4.824, 8.585, 17.366], [5.836, 6.139, 15.944], [8.893, 4.285, 13.062], [9.261, 4.03, 17.461], [1.364, 4.439, 16.843], [0.44, 9.183, 15.92], [2.201, 7.633, 12.74]]}, "run_times": ["melt and quench of 2 cells with the learned potential PET-MAD, 64 runs (163 atoms): 2,660 to 5,688 s each on 4 vCPUs (AMD EPYC, Intel Xeon).", "r²SCAN relaxation, 128 runs (163 atoms): 134 to 571 s each on 16 vCPUs (AMD EPYC, Intel Xeon).", "HSE06 single point, 4 runs (163 atoms): 427 to 854 s each on 16 vCPUs (AMD EPYC, Intel Xeon)."]}